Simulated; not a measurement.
{"formula": "In2O2.812Se0.188", "space_group": "Ia-3", "property": "random alloy", "of": {"alloy": "In2(O1-xSex)3", "x": 0.062}, "method": {"name": "r²SCAN on a special quasirandom cell of 80 atoms, at 0 K and without the entropy of mixing; the gap is HSE06's without spin–orbit coupling, self-consistent on one k-point, plus what a dense mesh adds in the end members, and with degenerate band edges averaged", "program": "The DFT code, and icet 4.0 for the arrangement", "known_error": "In our tests on 31 oxides and halides of Zn, Cd, Ga, In, Ge, Sn or Sb, HSE06's gap was nearly always narrower than the measured one, by 0.55 eV on average."}, "notes": ["In our tests two codes' mixing energies differed by up to 1.3 meV per atom, which here would be 0.04 eV in the interaction parameter.", "The cell holds only 3 Se atoms, so it is a rough stand-in for a random alloy.", "The distances are means over each shared site's 4 nearest atoms."], "values": {"band_gap_eV": 1.64, "band_gap_with_spin_orbit_eV": null, "gap_type": null, "bowing_at_this_x_eV": null, "end_members_gaps_in_this_structure_eV": {"In2O3": 2.6, "In2Se3": 0.39}, "mixing_energy_meV_per_atom": 90.3, "interaction_parameter_eV_per_shared_site": 2.568, "formation_energy_eV_per_atom": -1.683, "density_g_per_cm3": 6.96, "volume_Å3_per_atom": 13.81, "volume_above_vegards_law_percent": 0.2, "mean_nearest_neighbour_distances_Å": {"In–O": 2.22, "In–Se": 2.5}}, "structure": {"cell": {"a": 10.337}, "sites": [["In", "8a", 0, 0, 0], ["In", "24d", 0.286, 0, 0.25], [{"O": 0.938, "Se": 0.062}, "48e", 0.0941, 0.1405, 0.6323]], "relaxed_in": "r²SCAN", "starting_structure": "one between the relaxed In2O3 and In2Se3, both begun in the structure of In2O3, which is a measured one from the Crystallography Open Database"}, "ground_state": {"method": "r²SCAN", "program": "dft", "energy_above_hull_meV_per_atom": 95}, "notes_on_the_results": {"notes": ["The valence top has only 55% of its weight at Γ. So the gap is neither direct nor indirect, and may be that of an impurity level within In2O3's gap.", "The gap with spin–orbit coupling has no value, since the valence top's levels lie 0.12 eV apart in this cell, too far to count as one degenerate level, as our way of adding the coupling assumes. The gap without it is taken from the outermost of them.", "The bowing has no value, since a band edge is unlike the end members'. Taken as they stand, the gaps would give 14.32 eV.", "That figure is of the gap at Γ, which is 2.60 eV in In2O3 and 0.60 in In2Se3.", "Among measured and predicted phases the hull is of In2O3 (Ia-3) and In2Se3 (P6_1), and lies 5 meV per atom below the end members in this structure, from which the mixing energy is taken.", "The structure is the supercell's average, in In2O3's symmetry, and the atoms lie up to 0.34 Å from its sites. A learned potential took the relaxation's first steps, and DFT finished it.", "The formation energy is relative to tetragonal In, O₂ molecules and trigonal Se."]}, "run_times": {"this_property": ["The learned potential PET-MAD, first guess at the structure, which DFT may not use, 2 runs (40 atoms): 11 to 16 s each on 4 vCPUs (Intel Xeon).", "r²SCAN single point, 2 runs (40 atoms): 15 s (3×3×3 k-mesh, spin-polarised) and 25 s (5×5×5 k-mesh) on 4 vCPUs.", "r²SCAN relaxation (40 atoms, 3×3×3 k-mesh, 4 steps): 12 s on 4 vCPUs (Intel Xeon 6975P-C).", "r²SCAN single point with band energies, 5 runs: from 9 s (40 atoms, 3×3×3 k-mesh, bands at 2 k-points) to 4.9 min (80 atoms, 1 k-point, bands at 14 k-points) on 4 vCPUs, summing to 6.2 min.", "r²SCAN single point, 5 runs (40 atoms): from 16 s (16 k-points) to 59 s (2×2×2 k-mesh, spin-polarised) on 4 vCPUs (Intel Xeon), summing to 3.3 min.", "r²SCAN single point, 2 runs (40 atoms): 14 s (32 k-points) and 20 s (3×3×3 k-mesh, spin-polarised, light settings) on 16 vCPUs (Intel Xeon).", "r²SCAN relaxation, 3 runs: from 20 s (40 atoms, 3×3×3 k-mesh, 6 steps) to 36 s (80 atoms, 2×2×2 k-mesh, 4 steps) on 16 vCPUs (Intel Xeon), summing to 80 s.", "r²SCAN single point with band energies, 2 runs (40 atoms, 3×3×3 k-mesh): 31 s (bands at 25 k-points) and 37 s (bands at 27 k-points) on 16 vCPUs (Intel Xeon).", "The learned potential PET-MAD, relaxations of the shaken end members, with the choice of their supercell (80 atoms): 22 s on 4 vCPUs (Intel Xeon).", "HSE06 single point with band energies, 2 runs (40 atoms, bands at 3 k-points): 1.9 min (3×3×3 k-mesh) and 2.4 min (2×2×2 k-mesh) on 32 vCPUs (Intel Xeon).", "HSE06 single point with band energies, 2 runs (40 atoms, 2 k-points, bands at 3 k-points): 88 s to 5.3 min each on 16 vCPUs (Intel Xeon).", "icet and the learned potential PET-MAD, search for a special quasirandom structure, and its relaxation to start DFT from (80 atoms): 37 s on 4 vCPUs (Intel Xeon).", "r²SCAN+SOC single point with band energies, 3 runs: from 39 s to 4.7 min (both of those: 40 atoms, 2 k-points, bands at 3 k-points) on 4 vCPUs (Intel Xeon), summing to 9.6 min.", "HSE06 single point with unfolded bands, 2 runs (80 atoms, 1 k-point): 3.9 min (bands at 1 k-point) and 8.5 min (bands at 2 k-points) on 16 vCPUs (Intel Xeon).", "Together these used 9.6 vCPU-hours.", "Its runs, timed or not, include those on its pure end members."]}}